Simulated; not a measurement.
{"formula": "Sr2Zn2Ga", "space_group": "C2/m", "property": "magnetic moments under pressure", "method": {"name": "r²SCAN, from cells of slightly less and more volume with the shape and atoms relaxed, at 0 K", "program": "dft", "known_error": "In our tests of r²SCAN on three strongly magnetic metals, the net moment's fall with pressure was within 12% of the measured one in two of them, but three times too small in YFe₂, and in 29 crystals whose d ln m/d ln V was 1 or more, another meta-GGA found no magnetic order in half, and typically differed by a factor of two in the rest."}, "caution": "The crystal's structure or ground state is in some doubt; see the notes after the results.", "values": {"log_moment_slope_with_log_volume": null, "hydrostatic_bulk_modulus_GPa": 32.0}, "structure": {"cell": {"a": 11.241, "b": 4.643, "c": 11.576, "beta": 118.5}, "sites": [["Sr", "4i", 0.0281, 0, 0.3456], ["Sr", "4i", 0.206, 0, 0.1147], ["Zn", "4i", 0.3551, 0, 0.4376], ["Zn", "4i", 0.4919, 0, 0.8854], ["Ga", "4i", 0.2693, 0, 0.6568]], "relaxed_in": "r²SCAN", "starting_structure": "a calculated one from the Alexandria database"}, "ground_state": {"method": "r²SCAN", "program": "dft", "energy_above_hull_meV_per_atom": 21, "magnetic_order": "ferromagnetic", "kind_of_order_is_decided_in_this_method": false}, "notes_on_the_results": {"notes": ["With 2% less and more volume (steps of 0.02 in ln V), and the shape and atoms relaxed, in the same magnetic order, the pressure changes by +0.70 and −0.58 GPa, which is a bulk modulus of 32.0 GPa. Each 1% of volume changes a by 0.38%, b by 0.22% and c by 0.49%, and the angles too.", "The moments are too weak for a slope, at 0.046 μB per atom. From the squeezed cell to the stretched one, the integral of the spin density's size is 0.048, 0.046 and 0.043 μB per atom.", "The remaining notes are on the crystal's structure and ground state.", "The magnetic order is undecided, since no order with opposed spins was tried. DFT often gives a metal weak moments that the real one lacks, so this one's may not be real."]}, "run_times": {"this_property": ["r²SCAN relaxation in a fixed cell, 9 runs (10 atoms, 450 k-points, spin-polarised): from 62 s (3 steps) to 2.0 min (4 steps) on 16 vCPUs (AMD EPYC), summing to 12 min."]}}